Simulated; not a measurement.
{"formula": "CsMo4O4(P3O10)(P2O7)2", "space_group": "P-1", "property": "magnetic ground state among collinear orders", "method": {"name": "r²SCAN+U (U = 2.7 eV on Mo)", "program": "dft", "known_error": "On oxides and halides with a U in our tests, it told rightly whether a magnet has a net moment or is an antiferromagnet in 158 of 184, missed measured ordered moments by 0.3 μB on average, and gave an order to 10 of 11 that really have none. Its competing phases and elements may have used any of our builds. Put on one zero, their energies agreed within 0.13 meV per atom in nine of ten, but about one magnetic run in fifty ended in another state."}, "notes": ["The moments are spins alone, and a site's is that within a sphere whose radius is about 0.4 of its atom's shortest bond. That holds only a third to three quarters of a 4d or 5d ion's spin.", "A label such as Mo1 counts that element's sites, in the structure's order.", "The gap in r²SCAN+U may be too narrow, but a U on Mo or W can also open a gap in a crystal that is really a metal.", "A U can give moments to a compound with one d electron that really has none, as it does the metal SrVO₃, and VO₂, whose ions really pair."], "caution": "Some of these results are doubtful; see the notes after them.", "values": {"magnetic_order": "antiferromagnetic", "kind_of_order_is_decided_in_this_method": false, "net_moment_μB_per_formula_unit": 0.0, "site_moments_μB": {"Mo1": [0.42, -0.42], "Mo2": [0.42, -0.42], "Mo3": [0.43, -0.43], "Mo4": [0.44, -0.44], "O5": [0.1, -0.1], "O7": [0.1, -0.1], "O19": [0.11, -0.11], "O21": [0.11, -0.11]}, "list_of_orders": [{"order": "spins opposed in all of the Mo1–Mo2 pairs at 4.99 Å, none of the Mo1–Mo3 pairs at 5.03 Å, none of the Mo2–Mo4 pairs at 5.11 Å, all of the Mo4–Mo4 pairs at 5.18 Å, all of the Mo1–Mo1 pairs at 5.22 Å and none of the Mo4–Mo4 pairs at 5.41 Å", "energy_meV_per_magnetic_atom": -1.2}, {"order": "the ground state's order (spins opposed in all of the Mo1–Mo2 pairs at 4.99 Å, none of the Mo1–Mo3 pairs at 5.03 Å, none of the Mo2–Mo4 pairs at 5.11 Å, all of the Mo4–Mo4 pairs at 5.18 Å, all of the Mo1–Mo1 pairs at 5.22 Å and all of the Mo4–Mo4 pairs at 5.41 Å)", "energy_meV_per_magnetic_atom": -1.1}, {"order": "spins opposed in all of the Mo1–Mo2 pairs at 4.99 Å, none of the Mo1–Mo3 pairs at 5.03 Å, none of the Mo2–Mo4 pairs at 5.11 Å, none of the Mo4–Mo4 pairs at 5.18 Å, none of the Mo1–Mo1 pairs at 5.22 Å and none of the Mo4–Mo4 pairs at 5.41 Å", "energy_meV_per_magnetic_atom": -1.0}, {"order": "parallel spins", "energy_meV_per_magnetic_atom": 0}]}, "structure": {"cell": {"a": 9.525, "b": 10.787, "c": 12.585, "alpha": 94.43, "beta": 102.72, "gamma": 103.69}, "sites": [["Cs", "2i", 0.019, 0.217, 0.2665], ["Mo", "2i", 0.2546, 0.4837, 0.6193], ["Mo", "2i", 0.2703, 0.4825, 0.1021], ["Mo", "2i", 0.2716, 0.0201, 0.5922], ["Mo", "2i", 0.2734, 0.0086, 0.0949], ["P", "2i", 0.0421, 0.5868, 0.2532], ["P", "2i", 0.0575, 0.689, 0.0444], ["P", "2i", 0.0884, 0.699, 0.4746], ["P", "2i", 0.3735, 0.0557, 0.8588], ["P", "2i", 0.3874, 0.0695, 0.3614], ["P", "2i", 0.4237, 0.2849, 0.757], ["P", "2i", 0.4545, 0.2842, 0.2364], ["O", "2i", 0.0035, 0.6683, 0.1558], ["O", "2i", 0.0794, 0.3315, 0.5389], ["O", "2i", 0.0838, 0.3316, 0.0465], ["O", "2i", 0.0966, 0.4936, 0.7244], ["O", "2i", 0.1173, 0.0658, 0.5958], ["O", "2i", 0.1197, 0.6993, 0.3541], ["O", "2i", 0.1338, 0.0778, 0.0946], ["O", "2i", 0.145, 0.5925, 0.0255], ["O", "2i", 0.1497, 0.8248, 0.0552], ["O", "2i", 0.1504, 0.5147, 0.2308], ["O", "2i", 0.1612, 0.8311, 0.5362], ["O", "2i", 0.1529, 0.5964, 0.526], ["O", "2i", 0.2729, 0.0108, 0.934], ["O", "2i", 0.285, 0.0567, 0.4389], ["O", "2i", 0.3038, 0.9711, 0.7471], ["O", "2i", 0.3081, 0.9805, 0.2538], ["O", "2i", 0.3225, 0.3735, 0.7342], ["O", "2i", 0.3533, 0.3735, 0.212], ["O", "2i", 0.3515, 0.4548, 0.0027], ["O", "2i", 0.358, 0.1985, 0.8415], ["O", "2i", 0.3664, 0.4569, 0.5416], ["O", "2i", 0.3824, 0.6448, 0.721], ["O", "2i", 0.3993, 0.2151, 0.3337], ["O", "2i", 0.418, 0.1932, 0.6563], ["O", "2i", 0.416, 0.6453, 0.1878], ["O", "2i", 0.4345, 0.1808, 0.1413], ["O", "2i", 0.4599, 0.9441, 0.5908], ["O", "2i", 0.4645, 0.9356, 0.0976]], "relaxed_in": "r²SCAN+U (U = 2.7 eV on Mo)", "starting_structure": "a calculated one from the Materials Project"}, "ground_state": {"method": "r²SCAN+U", "program": "dft", "energy_above_hull_meV_per_atom": 0}, "notes_on_the_results": {"notes": ["By their coarse meshes of k-points, the list's energies can be several meV off.", "The magnetic order is undecided, since the lowest states are too close to rank with confidence. One of them has a net moment of 1.0 μB per formula unit, and the values are for another. Spins are opposed in all of the Mo1–Mo2 pairs at 4.99 Å and in none of the Mo1–Mo3 pairs at 5.03 Å. The spins form alternating (100) layers, 4.2 to 4.7 Å apart.", "This is the lowest state found from 46 collinear starts. The list's distances and energies, per Mo, are from rougher runs with fewer k-points, on the structure relaxed from parallel spins. With the full k-points, and relaxed only where that promised a gain, this state lies 1.1 meV per Mo below parallel spins. Relaxing this order promised next to no gain, so its structure is the one to which the parallel start relaxed. The order that is lowest in the list has no final run to set against this one, so the pattern of the opposed spins is in doubt. The gap depends on the order: in r²SCAN+U and on the same k-points, another state, with a net moment of 1.0 μB per formula unit, has a gap that is 0.06 eV narrower. In the rougher runs, an opposed order at −0.9 meV per Mo has a gap in r²SCAN+U that is 0.26 eV wider than parallel spins'. The list leaves out further states, from −1.0 up.", "The electrons with a U may settle in several states, and this is the lowest that a search found in this cell."]}}